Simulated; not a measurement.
{"film": "amorphous In–Zn oxide (In:Zn = 1:1)", "defect": "one H in an oxygen vacancy", "series": "Single H atoms in oxygen vacancies in amorphous In–Zn oxide (In:Zn = 1:1), from site to site", "method": "Plane-wave PAW DFT in our DFT code, at the one k-point (¼, ¼, ¼) and at the film's own fixed lattice. r²SCAN found the structures, with the middle of a smooth cutoff at 330 eV in the searches and then at 540 eV. HSE06, DD-PBE0 and HISS are single points at those structures, at 510 eV. DD-PBE0 has 1/ε∞ = 0.248 of exact exchange, by the film's calculated ε∞, and HISS is a double range-separated hybrid. An even number of electrons was relaxed without spin, and then tested for a lower magnetic state in r²SCAN, but in the hybrids only at saddles with a narrow gap. \"HSE06, relaxed\" is no single point, but has each structure converged again in HSE06. At each charge DFT relaxed starting structures about the site, and for a full shell that stayed there a learned potential proposed more. The lowest form at the site was taken, which needn't be the lowest in the cell. Where hops were searched, it then settled, step by step, into any lower minimum that it reaches with its electrons kept, either over less than 0.2 eV or, if that minimum is no hop away, by a way no higher than its lowest hop. Values are for the settled form unless they say otherwise. Only forms with the H on metal were searched, and a hydroxyl beside trapped electrons may lie lower. Further electrons count as the defect's if a metal within 4.2 Å of the H has a good share of them, so their trap may be a new bond beside it. Some starts at −1 moved metals or an O by 1 to 3 Å to make room for one, and how fast such a form arises is unknown. The learned potential followed up only the first round of those starts, and only where that gave a new or lower form. A formation energy has the Fermi level at the conduction edge, counts O from ½O₂ and H from ½H₂ at rest, and has Kumagai and Oba's correction for a charge's images. A level (q/q′) is the Fermi level at which those charges tie. Levels are counted from the same method's conduction edge in the perfect cell, with its atoms at rest, so a negative one is in the gap and a positive one in the band. That edge is at Γ, from a 2×2×2 mesh. Electrons that spread over more than a quarter of the atoms are the band's, and give no value. Atoms' shares and charges, lengths and harmonic wavenumbers are r²SCAN's. A free energy adds the ideal gas and three modes for each atom that comes or goes, and no other change in the film's vibrations or edges. To see whether the glass itself had relaxed, each full shell's form was undone, with any missing O put back in the best of up to 25 holes. A form one hop away wasn't, and may include such a gain. It's the end of one of the lowest few hops, and others may end lower. In, Ga and Zn count as bonded to O within 2.65, 2.35 and 2.5 Å, and to H within 2.45, 2.2 and 2.25. A bond to O is broken or made if it passes that by 0.15 Å on both sides. Coordinates are in Å from the O, the vacant site, the H or the middle of two H.", "film's_making": "The film is modelled by 7 cubic, periodic and stoichiometric cells of 162 atoms, with no surface and no hydrogen of their own. A learned potential cooled each from a melt, at 10 K/ps from 1,900 to 700 K, at no pressure. 5 more of this film's cells were dropped for beginning to crystallise. r²SCAN relaxed the cells to zero pressure, though a cube keeps a shear stress of about 1 GPa, and aged them: it put a vacancy (neutral, and +2) or a proton at each O, or a hydride beside each metal atom, relaxed, undid that and relaxed again, and kept any form that was over 0.04 eV lower with no O–O or metal–metal bond. A wider search can still find lower ones. A sputtered or ALD film isn't made so, and its structure may differ.", "known_errors": "At 34 sites r²SCAN's search was repeated with twice the effort and another seed. Of their 60 forms, 49 kept their energy within 0.05 eV. Seven came out lower, by up to 0.4 eV (about 30% of r²SCAN's gap), and four higher, by up to 0.75. Forms in five compositions were relaxed again in cells eight times as large, in r²SCAN at the lower cutoff and with no new search. Some bare vacancies then gave their electrons to the band, and fell by 0.4 to 1.5 eV (30% of r²SCAN's gap or more), so the small cell can hold forms that a film wouldn't. They were all three neutral ones whose filled level lay within 0.3 eV of the conduction edge, three of 13 from there to 0.7, and seven of nine at +1 within 0.6, but none of 13 deeper forms. With electrons kept at the defect, 39 levels moved by 0.05 eV (root mean square; 4% of that gap), and 81 formation energies by 0.06, but 20 others, in which more than five atoms move over 0.5 Å, by 0.18 (15%). At the same structures, 16 r²SCAN levels differed in VASP by 0.04 eV, and 40 formation energies by 0.07 (root mean squares; 3 and 5% of the gap). From each method's conduction edge, 29 levels lay on average 0.57 eV higher in r²SCAN than in the RPA with G₀W₀'s edge, and 0.40 higher in HSE06 (19 and 14% of G₀W₀'s gap). DD-PBE0's and HISS's differed from the RPA's by 2 and 5% of it (root mean squares), though their gaps are 17% wider. Those tests were made before starts that rearrange the film were added at −1. With about twice the starts, that form's energy then stayed within 0.05 eV at 11 of 16 sites, fell at two, by up to 0.7 eV (about half of r²SCAN's gap), and rose at three, by up to 0.5. In cells eight times as large, 20 forms with two electrons trapped beside one H were relaxed again too. Five of the nine whose filled level lay over r²SCAN's conduction edge or within 0.3 eV of it gave them to the band, but none of 11 deeper ones. With their electrons kept, their levels moved by 0.05 eV (root mean square; 3% of r²SCAN's gap). ", "lab_check": "We found no measured thermodynamic level or formation energy of this defect in an amorphous film, so those and their trends with composition are unchecked. In crystalline ZnO, r²SCAN makes H on an O site a shallow donor, as is observed. Five of hydrogen's harmonic wavenumbers in crystalline ZnO and In₂O₃ were 5.3% from measured ones in r²SCAN (root mean square, with the stretches' anharmonicity taken out), which just misses our bar of 5%. This defect's two were 8% low and 5% high. HSE06's gap of amorphous InGaZnO₄ is 21% under measured ones, and DD-PBE0's and HISS's are 8 to 9% over.", "cell": {"atoms": "In36 Zn36 O90", "side_Å": 12.76, "film's_density_g/cm³": 6.32}, "site": "cell 4, site 126 (In4), an O that was chosen at random, apart from its cell's others", "that_O_in_the_perfect_film": {"its_metals_(and_how_many_O_each_has)": "In at 2.08 Å (6 O), In at 2.09 Å (6 O), In at 2.26 Å (6 O), In at 2.33 Å (6 O)", "Bader_charge_e": -1.3, "electron's_potential_energy_over_the_mean_at_O_eV": 0.43, "atoms_within_3.5_Å_xyz": "O 0.00 0.00 0.00; In -1.49 -0.26 -1.43; In 1.91 0.86 -0.16; In -0.94 1.55 1.35; In 0.61 -0.91 2.05; O 1.15 1.18 1.95; O -1.53 -0.25 2.28; O -2.57 1.40 -0.05; O 2.56 -0.93 1.17; O -0.19 -1.92 -2.31; O -0.72 1.17 -2.77; O -2.27 -2.10 -0.40; O 2.33 -0.14 -2.08; O 1.70 2.83 -0.96; O 1.21 -3.25 -0.10"}, "cell's_gap_eV": {"r²SCAN": 0.91, "HSE06": 1.94, "DD-PBE0": 2.61, "HISS": 2.85, "HSE06, relaxed": 2.01}, "calculated_static_permittivity_in_the_correction": 14.6, "charges": [{"charge": "+1", "starting_structures": "28", "hydrogen_is": "H on metal", "hydrogen": [{"nearest_O_Å": 2.599, "its_metals": "In at 1.96 Å (5 O), In at 2.00 Å (5 O), In at 2.31 Å (5 O)", "Bader_charge_e": -0.49}], "from_the_chosen_site_Å": 0.43, "film's_change": {"furthest_move": "O by 1.56 Å", "move_over_0.5_Å": "4 O and 1 Zn", "bonds_broken": "2 In–O and 1 Zn–O", "bonds_made": "2 In–O"}, "atoms_within_3.5_Å_xyz": "H 0.00 0.00 0.00; In 1.87 0.55 0.19; In -1.57 -0.49 -1.15; In -0.99 1.15 1.74; O 1.04 0.77 2.25; O -0.75 0.90 -2.47; O -2.54 1.06 0.31; O -1.21 -0.94 2.33; O 2.29 -0.44 -1.70; O -0.24 -2.14 -1.95; O 1.67 2.52 -0.62; O 2.51 -1.19 1.45; In 0.82 -1.35 2.72; O -2.34 -2.25 -0.13; Zn 1.03 0.57 -3.12; O -0.61 3.17 1.34", "H's_wavenumbers_cm⁻¹": [1314, 879, 612], "formation_energy_eV": {"r²SCAN": 2.32, "HSE06": 2.34, "DD-PBE0": 2.64, "HISS": 3.01, "HSE06, relaxed": 2.35}, "of_which_the_images'_correction_in_r²SCAN_eV": 0.1, "to_add_for_a_free_energy_eV": {"for its H, against 0.05 bar of H₂": {"100 °C": 0.29}, "note": "Those two gases can't be in equilibrium together. In H₂, water sets a far lower potential for O, which wasn't calculated."}}, {"charge": "0", "starting_structures": "4, of which 3 gave electrons to the conduction band", "hydrogen_is": "H on metal", "hydrogen": [{"nearest_O_Å": 2.584, "its_metals": "In at 1.81 Å (5 O)", "Bader_charge_e": -0.47}], "trapped_electrons": {"of_the_highest_filled_level": "In with 4 O has 30% (and gains 0.45 e), Zn with 3 O has 6% (and gains 0.06 e)", "closest_of_those_metals": "In–Zn at 3.48 Å, against 3.26 in the perfect film"}, "from_the_chosen_site_Å": 0.27, "film's_change": {"furthest_move": "O by 3.73 Å", "move_over_0.5_Å": "7 O, 3 Zn and 2 In", "bonds_broken": "5 In–O and 6 Zn–O", "bonds_made": "4 In–O and 5 Zn–O"}, "trapped_electrons'_Kohn–Sham_level_eV": {"r²SCAN": 0.07, "HSE06": -0.37, "DD-PBE0": -1.0, "HISS": -0.85}, "formation_energy_eV": {"r²SCAN": 5.49, "HSE06": 5.33, "DD-PBE0": 5.35, "HISS": 5.58}}, {"charge": "−1", "starting_structures": "101, of which 86 gave electrons to the conduction band, 2 trapped their charge elsewhere in the film and 1 went to another place or bonding", "hydrogen_is": "H on metal", "hydrogen": [{"nearest_O_Å": 2.653, "its_metals": "In at 1.81 Å (5 O)", "Bader_charge_e": -0.47}], "trapped_electrons": {"of_the_highest_filled_level": "In with 4 O has 21% (and gains 0.64 e), Zn with 2 O has 18% (and gains 0.47 e)", "closest_of_those_metals": "In–Zn at 2.62 Å, against 3.26 in the perfect film"}, "from_the_chosen_site_Å": 0.27, "film's_change": {"furthest_move": "O by 3.85 Å", "move_over_0.5_Å": "7 O, 1 Zn and 2 In", "bonds_broken": "7 In–O and 7 Zn–O", "bonds_made": "4 In–O and 4 Zn–O"}, "atoms_within_3.5_Å_xyz": "H 0.00 0.00 0.00; In -1.31 -0.39 -1.18; In -1.01 1.69 1.53; In 0.57 -0.93 2.37; O 0.87 1.18 2.21; O 2.30 -0.92 1.18; In 2.41 1.16 0.62; O -1.49 -0.27 2.34; O -2.48 1.37 0.11; O -0.59 0.95 -2.67; O -0.14 -2.18 -2.10; O -2.18 -2.14 -0.11; O 2.54 -0.50 -2.27", "H's_wavenumbers_cm⁻¹": [1504, 677, 549], "trapped_electrons'_Kohn–Sham_level_eV": {"r²SCAN": -0.33, "HSE06": -0.92, "DD-PBE0": -1.56, "HISS": -1.45, "HSE06, relaxed": -0.92}, "formation_energy_eV": {"r²SCAN": 5.53, "HSE06": 5.17, "DD-PBE0": 4.88, "HISS": 5.04, "HSE06, relaxed": 5.12}, "of_which_the_images'_correction_in_r²SCAN_eV": 0.05, "to_add_for_a_free_energy_eV": {"note": "Those two gases can't be in equilibrium together. In H₂, water sets a far lower potential for O, which wasn't calculated."}}], "level_(+1/−1)_from_the_conduction_edge_eV": {"r²SCAN": 1.6, "HSE06": 1.41, "DD-PBE0": 1.12, "HISS": 1.01, "HSE06, relaxed": 1.38}, "stable_charge_at_the_conduction_edge,_before_any_hop": {"r²SCAN": "+1", "HSE06": "+1", "DD-PBE0": "+1", "HISS": "+1", "HSE06, relaxed": "+1"}, "those_methods_agree_on_it": true, "formation_energy_of_this_site's_vacancy_with_no_H,_before_any_settling_elsewhere,_by_charge_eV": {"+2": {"r²SCAN": 2.25, "HSE06": 2.41, "DD-PBE0": 3.01, "HISS": 3.57}}, "energy_of_filling_it_from_H₂,_for_each_H,_with_electrons_at_the_conduction_edge_eV": {"from charge +2 to +1": {"r²SCAN": 0.07, "HSE06": -0.07, "DD-PBE0": -0.37, "HISS": -0.56}}, "notes": ["At charge +1, the film doesn't go back once the defect is undone, but in r²SCAN stays 0.14 eV over where it began.", "At charge 0, in r²SCAN, HSE06 and relaxed HSE06, the highest filled level lies over the conduction edge or within 0.6 eV of it, so in a larger cell the band may take its electrons.", "At charge 0, relaxing in HSE06 led to another structure, with a move of 0.7 Å, so that has no value.", "At charge −1, the film doesn't go back once the defect is undone, but in r²SCAN stays 0.51 eV over where it began."], "note_on_the_runs": "A run of rough relaxations has up to four, with the time of all and the steps of the longest.", "run_times": ["rough r²SCAN relaxations of a search, in our DFT code, 12 runs (162 atoms): 57 to 298 s each on 8 vCPUs (AMD EPYC).", "relaxations with a learned potential, and not DFT (162 atoms): 7 s on one shared H100.", "rough r²SCAN relaxations of a search, in our DFT code, 43 runs (162 atoms): 88 to 1,970 s each on 4 vCPUs (AMD EPYC, AMD EPYC 9755, Intel Xeon).", "r²SCAN relaxation and single point, in our DFT code, 5 runs (162 atoms): 252 to 370 s each on 8 vCPUs (AMD EPYC 9755).", "single points in HSE06, DD-PBE0, HISS, with the search for lower states, in our DFT code, 3 runs (162 atoms): 37 to 87 s each on one H100.", "HSE06 relaxation and single point, in our DFT code, 3 runs (162 atoms): 21 to 44 s each on one H100.", "r²SCAN force constants by finite differences, in our DFT code, 3 runs (162 atoms): 244 to 310 s each on 8 vCPUs (AMD EPYC, AMD EPYC 9755).", "the molecule O₂ in each method, in our DFT code (2 atoms): 44 s on one H200.", "the molecule H₂ in each method, in our DFT code (2 atoms): 56 s on one H200.", "rough r²SCAN relaxations of a search, in our DFT code (162 atoms): 11 s on one H200.", "r²SCAN relaxation and single point, in our DFT code (162 atoms): 17 s on one H200.", "single points in HSE06, DD-PBE0, HISS, with the search for lower states, in our DFT code (162 atoms): 47 s on one H200.", "HSE06 relaxation and single point, in our DFT code (162 atoms): 29 s on one H200.", "single points in r²SCAN, HSE06, DD-PBE0, HISS, with the search for lower states, in our DFT code (162 atoms): 127 s on one H200.", "single points in HSE06, with the search for lower states, in our DFT code (162 atoms): 40 s on one H200."]}